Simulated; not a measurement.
{"formula": "NaCdPS4", "space_group": "I-4", "property": "spin–orbit splittings at the band edges", "method": {"name": "r²SCAN with spin–orbit coupling", "program": "dft", "known_error": "In our tests on 11 semiconductors with no atom heavier than tellurium, r²SCAN's split-off energies were typically 5% under the measured ones (in Carrier and Wei, arXiv:cond-mat/0403409), while its gaps are usually too narrow, and its spin splittings have had only one test against measurement (Sakano et al., arXiv:1205.3005)."}, "notes": ["The bands, and so the gap, were made self-consistent with spin–orbit coupling, with no atom moved.", "Coordinates of k are in the reciprocal axes of the conventional cell.", "The remaining notes are on the crystal's structure and ground state.", "The gap in r²SCAN+rVV10 is typically 20 to 30% too narrow, by our tests."], "values": {"r²SCAN_gap_without_the_coupling_eV": 3.36, "r²SCAN_gap_with_the_coupling_eV": 3.36, "valence_top_at": "zone-boundary point k = (0.5, 0.5, 0)", "conduction_bottom_at": "Γ", "valence_spin_splitting_meV": 0, "valence_spin_splitting_coefficient_α_eV_Å": "under 0.05", "conduction_spin_splitting_meV": 0, "conduction_spin_splitting_coefficient_α_eV_Å": "under 0.05"}, "structure": {"cell": {"a": 6.395, "c": 8.912}, "sites": [["Na", "2a", 0, 0, 0], ["Cd", "2b", 0, 0, 0.5], ["P", "2c", 0, 0.5, 0.25], ["S", "8g", 0.1873, 0.2916, 0.3618]], "relaxed_in": "r²SCAN+rVV10", "starting_structure": "a calculated one from the Alexandria database"}, "ground_state": {"method": "r²SCAN+rVV10", "program": "dft", "energy_above_hull_meV_per_atom": 44, "magnetic_order": "none"}, "notes_on_the_results": {"notes": ["Without the coupling, neither edge is a threefold level that lies clear of the other bands, so no split-off energy is given.", "Spins at the valence edge: the band's two branches lie within 1 meV of each other. Near the zone-boundary point k = (0.5, 0.5, 0) they have no splitting that is linear in k, or one with a coefficient under 0.05 eV Å. The fit gives about 0.027, which is too small to be resolved here.", "Spins at the conduction edge: the band's two branches lie within 1 meV of each other. Near Γ they have no splitting that is linear in k, or one with a coefficient under 0.05 eV Å. The fit gives about 0.006, which is too small to be resolved here."]}, "run_times": {"this_property": ["r²SCAN single point, 2 runs (7 atoms): 12 s (4×4×4 k-mesh) and 15 s (192 k-points) on 4 vCPUs (Intel Xeon).", "r²SCAN single point with band energies, 2 runs (7 atoms, 4×4×4 k-mesh): 19 s (bands at 75 k-points) and 20 s (bands at 52 k-points) on 4 vCPUs (Intel Xeon).", "r²SCAN+SOC single point with band energies (7 atoms, 4×4×4 k-mesh, with a search for the band edges over many further k-points): 14 s on 16 vCPUs (Intel Xeon).", "Together these used 8.1 vCPU-minutes."]}}